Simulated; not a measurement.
{"formula": "Rb3Ca2RhO6", "space_group": "C2/m", "property": "band gap", "method": {"name": "HSE06, without phonons or spin–orbit coupling", "program": "dft", "known_error": "In our one test on a magnet of a 4d or 5d metal HSE06's gap was about 2 eV wider than the measured one, and in 44 magnetic insulators of 3d metals it missed by 0.7 eV on average."}, "notes": ["The least direct gap is taken within one spin.", "HSE06's band edges were sought on its k-mesh, at points where the ground state's bands lie at or near their edges, and where its own levels pointed to a narrower gap. So a place that symmetry doesn't fix is usually taken from those bands, and is only rough.", "Coordinates of k are in the reciprocal axes of the conventional cell.", "The remaining notes are on the crystal's structure and ground state.", "r²SCAN can choose the wrong magnetic order, or give one to a crystal that really has none."], "caution": "Some of these results are doubtful; see the notes after them.", "structure": {"cell": {"a": 5.869, "b": 10.101, "c": 6.637, "beta": 107.09}, "sites": [["Rb", "2a", 0, 0, 0], ["Rb", "4g", 0, 0.3315, 0], ["Ca", "4h", 0, 0.1653, 0.5], ["Rh", "2d", 0, 0.5, 0.5], ["O", "4i", 0.2661, 0, 0.6792], ["O", "8j", 0.2014, 0.3567, 0.6733]], "relaxed_in": "r²SCAN", "starting_structure": "a calculated one from the Alexandria database"}, "values": {"band_gap_eV": 1.65, "gap_type": "indirect", "valence_top_at": "near k = (0.25, 0.75, 0.25)", "conduction_bottom_at": "Γ", "least_direct_gap_eV": 1.72, "least_direct_gap_at": "near k = (0.25, 0.22, −0.24)"}, "ground_state": {"method": "r²SCAN", "program": "dft", "energy_above_hull_meV_per_atom": 35, "band_gap_eV": 0.27, "magnetic_order": "ferromagnetic", "kind_of_order_is_decided_in_this_method": false}, "notes_on_the_results": {"notes": ["Both edges belong to the minority spin.", "HSE06 can hold up moments and open a false gap in a compound of a 4d or 5d metal that is really a metal, as many ruthenates and molybdates are.", "The remaining notes are on the crystal's structure and ground state.", "A distortion to a lower symmetry strains the crystal by up to 0.5% and shifts atoms by up to 0.05 Å, which is averaged out in the structure that is given.", "The ground state leaves out spin–orbit coupling, which is strong on Rh, and can change or remove the moments, and with them the order and any gap."]}, "run_times": {"this_property": ["HSE06 single point with band energies (12 atoms, 48 k-points, bands at 11 k-points, spin-polarised): 72 s on 16 vCPUs (Intel Xeon)."]}}